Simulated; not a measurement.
{"formula": "Nb4WSi3", "space_group": "I4/mcm", "property": "orbital make-up of the electronic states", "method": {"name": "r²SCAN, with Löwdin's projections of the states", "program": "our DFT code", "known_error": "In our tests on 61 crystals, our DFT code and VASP agreed within 0.05 eV on a centre and 1 point on a share nine times in ten, but another choice of orbitals often changes a share by 10 to 60% of itself, and typically moves a centre by 0.1 eV, or by 0.3 for an early metal's d and 0.7 for a metal's p."}, "notes": ["Our DFT code projects the states on free atoms' orbitals, made orthogonal by Löwdin's method, and our own script averages over energy, so counts and shares are approximate.", "A shell's centre is the mean energy of the middle 80% of its filled states, over all its element's atoms, and its marks are the means around their 10% and 90% points. Its count includes its share of the bonds, so a formally empty shell has one too.", "Energies are from the Fermi level, and states are counted down to −17 eV. A shell may have gaps between its marks, so its centre is a mean and needn't be a level. Weight in a distant band can pull a mark far out, and the centre too.", "Densities of states are of both spins, and are converged to about 5%, except beside narrow peaks and in dips. Those at the Fermi level are averaged over about 0.1 eV, so beside a steep edge they take in its tail.", "The rest of the states lies in shells that aren't named, such as most elements' outer s, or in no orbital, as between the atoms. Most metals' empty p shells aren't projected on, so their neighbours' counts and shares take in part of that weight.", "These states are calculated without spin–orbit coupling, which would split W 5d."], "structure": {"cell": {"a": 9.948, "c": 5.053}, "sites": [["Nb", "16k", 0.0779, 0.2206, 0], ["W", "4b", 0, 0.5, 0.25], ["Si", "4a", 0, 0, 0.25], ["Si", "8h", 0.1617, 0.6617, 0]], "relaxed_in": "r²SCAN", "starting_structure": "a calculated one, made by putting other elements into a structure from the Materials Project or the Crystallography Open Database and relaxing it with the learned potential PET-OMat"}, "values": {"filled_shells": {"Nb 4d": {"electrons_per_atom": 4.4, "centre_eV": -2.57, "lower_mark_eV": -6.1, "upper_mark_eV": -0.6}, "W 5d": {"electrons_per_atom": 5.0, "centre_eV": -3.06, "lower_mark_eV": -6.0, "upper_mark_eV": -0.9}, "Si 3p": {"electrons_per_atom": 2.8, "centre_eV": -3.87, "lower_mark_eV": -6.4, "upper_mark_eV": -1.8}}, "states_at_the_fermi_level_per_eV_per_atom": 0.64, "mean_states_per_eV_per_atom_in_ranges_from_the_fermi_level": {"−1.5 to 0 eV": 0.58, "−0.3 to 0 eV": 0.5, "0 to 0.3 eV": 0.59, "0 to 1.5 eV": 0.56}, "shares_at_the_fermi_level_percent": {"Nb 4d": 67, "W 5d": 16, "Si 3p": 9, "the rest": 8}, "states_at_the_fermi_level_per_eV_per_atom_of_its_element": {"Nb 4d": 0.85, "W 5d": 0.82, "Si 3p": 0.16}}, "ground_state": {"method": "r²SCAN", "program": "our DFT code", "energy_above_hull_meV_per_atom": 0, "magnetic_order": "none"}, "notes_on_the_results": {"notes": ["Within 1.5 eV of the Fermi level the density of states, per eV and atom and averaged over about 0.1 eV, is highest (0.93) at the lower end of that range. Within 1.5 eV of the Fermi level it is lowest (0.37) at −0.30 eV."]}, "run_times": {"this_property": ["Our DFT code, r²SCAN single point with density of states (16 atoms, 8×8×8 k-mesh, 15×15×15 k-mesh for the density of states): 50 s on 16 vCPUs (AMD EPYC)."]}}